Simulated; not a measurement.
{"formula": "AgInW2O8", "space_group": "P2/c", "property": "spin–orbit splittings at the band edges", "method": {"name": "r²SCAN with spin–orbit coupling", "program": "dft", "known_error": "In our tests on 11 semiconductors with no atom heavier than tellurium, r²SCAN's split-off energies were typically 5% under the measured ones (in Carrier and Wei, arXiv:cond-mat/0403409), while its gaps are usually too narrow, and its spin splittings have had only one test against measurement (Sakano et al., arXiv:1205.3005)."}, "notes": ["The bands, and so the gap, were made self-consistent with spin–orbit coupling, with no atom moved.", "The crystal has an inversion, which with time reversal keeps every level twofold, so no band's spins are split.", "Coordinates of k are in the reciprocal axes of the conventional cell.", "The remaining notes are on the crystal's structure and ground state.", "r²SCAN puts Cu's and Ag's filled d levels too high, so such a compound's gap is typically 0.8 to 1.5 eV too narrow, and can close."], "structure": {"cell": {"a": 10.271, "b": 5.84, "c": 5.039, "beta": 90.84}, "sites": [["Ag", "2e", 0, 0.186, 0.25], ["In", "2f", 0.5, 0.1858, 0.25], ["W", "4g", 0.2597, 0.3223, 0.7549], ["O", "4g", 0.1476, 0.1319, 0.6197], ["O", "4g", 0.1714, 0.4051, 0.0622], ["O", "4g", 0.369, 0.3961, 0.4514], ["O", "4g", 0.3847, 0.1234, 0.8963]], "relaxed_in": "r²SCAN", "starting_structure": "a calculated one from the Materials Project"}, "values": {"r²SCAN_gap_without_the_coupling_eV": 2.41, "r²SCAN_gap_with_the_coupling_eV": 2.33, "valence_top_at": "near k = (0.29, 0, 0.4)", "conduction_bottom_at": "near k = (0.17, 0.5, −0.25)", "valence_spin_splitting_meV": 0, "valence_spin_splitting_coefficient_α_eV_Å": 0, "conduction_spin_splitting_meV": 0, "conduction_spin_splitting_coefficient_α_eV_Å": 0}, "measured": ["Measured on InAg(WO4)2 (P2/c): band gap 3.12 eV (nanostructure, UV-vis diffuse reflectance)."], "ground_state": {"method": "r²SCAN", "program": "dft", "energy_above_hull_meV_per_atom": 0, "magnetic_order": "none"}, "notes_on_the_results": {"notes": ["Without the coupling, neither edge is a threefold level that lies clear of the other bands, so no split-off energy is given."]}, "run_times": {"this_property": ["r²SCAN+SOC single point with band energies (24 atoms, 36 k-points, with a search for the band edges over many further k-points): 21 s on 16 vCPUs (AMD EPYC)."]}}